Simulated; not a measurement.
{"film": "amorphous In–Ga oxide (In:Ga = 1:2)", "defect": "one Cl in place of an O", "series": "Cl atoms in place of O in amorphous In–Ga oxide (In:Ga = 1:2), from site to site", "method": "Plane-wave PAW DFT in our DFT code, at the one k-point (¼, ¼, ¼) and at the film's own fixed lattice. r²SCAN found the structures, with the middle of a smooth cutoff at 330 eV in the searches and then at 540 eV. HSE06, DD-PBE0 and HISS are single points at those structures, at 510 eV. DD-PBE0 has 1/ε∞ = 0.284 of exact exchange, by the film's calculated ε∞, and HISS is a double range-separated hybrid. An even number of electrons was relaxed without spin, and then tested for a lower magnetic state in r²SCAN, but not in the hybrids. \"HSE06, relaxed\" is no single point, but has each structure converged again in HSE06. At each charge DFT relaxed starting structures about the site. Where a first round of those gave a form of the wanted sort, with an even number of electrons, a learned potential proposed more. The lowest form of that sort was taken, which needn't be the lowest in the cell. Where hops were searched, it then settled, step by step, into any lower minimum that it reaches with its charge kept, either over less than 0.2 eV or, if that minimum is no hop away, by a way no higher than its lowest hop. The film wasn't annealed about it. At +1 it's the ion Cl⁻ at the chosen O's site, or within 2.5 Å of it. At −1, r²SCAN searched for a form that traps two further electrons on metals, of which one lies within 4.2 Å of that site or of the ion. Where there is none, or the level (+1/−1) lies over the conduction edge, it's a shallow donor as far as this search shows, and any such trap is at most metastable. Its starts had the ion at or beside its site, so that form and level are for an ion that has had no time to diffuse away. Parting into a neutral vacancy and a distant ion is often lower, and is estimated apart, where both were calculated. That adds the vacancy's formation energy to that of the added ion that is its cell's lowest in r²SCAN, with no interaction or barrier. Charge 0 wasn't searched, since all three traps of one electron that we tested gave it to the band in a larger cell. A formation energy has the Fermi level at the same method's conduction edge, counts Cl from ½Cl₂ and O from ½O₂ at rest, and has Kumagai and Oba's correction for a charge's images. A level (q/q′) is the Fermi level at which those charges' lowest forms tie. Unless they say otherwise, levels are counted from the same method's conduction edge in the perfect cell, with its atoms at rest, so a positive one is in the band. The valence edge is that cell's highest filled level, and a level under it means that the holes would rather be in the band. Two charges' forms may lie at different places, and what is calculated from both then includes the energy of that move. The edges are from a 2×2×2 mesh through Γ. Electrons that spread over more than a quarter of the atoms are the band's, and give no value. Atoms' charges and spins, lengths and harmonic wavenumbers are r²SCAN's, the last with all but the defect's own atoms held. A free energy adds the ideal gases, those atoms' modes and an O₂'s spin states, less the chosen O's three modes for each O of the film that those atoms include or replace, and no other change in the film's vibrations or edges. To see whether the glass itself had relaxed, each of r²SCAN's forms was undone and relaxed, which can miss a gain. A form one hop away wasn't, and may include one. It's the end of a hop that was recorded, and others may end lower. In, Ga and Zn count as bonded to O, F or N within 2.65, 2.35 and 2.5 Å, and to Cl within 0.35 more. Two anions are bonded within 2.1 Å, or 2.3 with Cl. A metal's count of O leaves out an added O₂. Its bond to O is broken or made if it passes that length by 0.15 Å on both sides. Coordinates are in Å from the middle of the defect's anions, or from the O that has most of a lone hole, as are a form's distances to the chosen site and to other forms. The film's change leaves out any atom that is added or taken out, with its bonds.", "film's_making": "The film is modelled by 8 cubic, periodic and stoichiometric cells of 180 atoms, with no surface and no hydrogen of their own. A learned potential cooled each from a melt, at 10 K/ps from 1,900 to 700 K, at no pressure. r²SCAN relaxed the cells to zero pressure, though a cube keeps a shear stress of about 1 GPa, and aged them: it put a vacancy (neutral, and +2) or a proton at each O, or a hydride beside each metal atom, relaxed, undid that and relaxed again, and kept any form that was over 0.04 eV lower with no O–O or metal–metal bond. A wider search can still find lower ones. A sputtered or ALD film isn't made so, and its structure may differ.", "known_errors": "At 30 sites of ten such defects in three compositions, r²SCAN's search was repeated with up to twice the starts and other random shakes. Of their 55 forms, 51 kept their energy within 0.05 eV. The other four differed by 0.3 to 0.5 eV (20 to 35% of r²SCAN's mean gap), two each way, so a search can miss a lower form. The two that fell were among the five traps beside F or Cl, so the level (+1/−1) may well be too high, there by 0.15 eV. In cells four times as large, relaxed again in r²SCAN at the lower cutoff and with no new search, 55 formation energies moved by 0.13 eV, and 39 levels by 0.12 (root mean squares; both about 9% of that gap). Those of charged added O, of two holes and of two trapped electrons moved by up to 0.5. At the same structures, 16 r²SCAN levels differed in VASP by 0.04 eV, and 47 formation energies by 0.08 (root mean squares; 3 and 6% of that gap). At 15 sites this defect's formation energy at +1 was higher there, by 0.13 eV (9%) on average, for a reason that we haven't traced. From each method's conduction edge, 27 two-electron levels of added O, and of N, F or Cl in an O's place, lay on average 0.60 eV higher in r²SCAN than in the RPA with G₀W₀'s edge, and 0.42 higher in HSE06 (20 and 14% of G₀W₀'s gap). DD-PBE0's and HISS's differed from the RPA's by 2 and 4% of it (root mean squares).", "lab_check": "No energy or level of this defect in an amorphous film was compared with a measurement, so those and their trends with composition are unchecked. In crystals, the enthalpies of making ZnCl₂, GaCl₃ and InCl₃ from their metals' oxides and Cl₂, with O₂ given off, were compared with measured ones, at 298 K and with r²SCAN's harmonic modes. HSE06's were 0.06 eV off for each Cl (a root mean square; 25% of these small enthalpies), within our bar of 0.2 eV, r²SCAN's 28%, DD-PBE0's 24% and HISS's 9%. HSE06's changes between metals were off by 12% of the measured changes, within our bar of 50%. None has dispersion, which would lower these open crystals, so errors may cancel there. HSE06's gap of amorphous InGaZnO₄ is 21% under measured ones, and DD-PBE0's and HISS's are 8 to 9% over.", "cell": {"atoms": "In24 Ga48 O108", "side_Å": 12.97, "film's_density_g/cm³": 5.82}, "site": "cell 3, site 164 (InGa2), an O that was chosen at random, apart from its cell's others", "that_O_in_the_perfect_film": {"its_metals_(and_how_many_O_each_has)": "Ga at 1.94 Å (5 O), Ga at 1.97 Å (5 O), In at 2.19 Å (6 O)", "Bader_charge_e": -1.31, "electron's_potential_energy_over_the_mean_at_O_eV": 0.69, "atoms_within_3.5_Å_of_it_xyz": "O 0.00 0.00 0.00; Ga 1.28 0.43 1.40; Ga -0.41 1.88 -0.41; In 0.98 -1.27 -1.49; O 1.10 2.16 0.78; O 0.30 -0.77 2.57; Ga -1.52 -1.28 1.84; O 2.65 -0.05 -1.22; O -2.33 1.67 -0.78; O -0.79 -2.43 -1.53; O -2.15 0.55 1.99; O 2.77 -0.94 1.28; O 0.16 2.40 -2.12; O 0.16 -0.47 -3.29; O 1.33 -3.07 -0.03; O -2.79 -1.97 0.59"}, "cell's_gap_eV": {"r²SCAN": 1.88, "HSE06": 2.96, "DD-PBE0": 3.99, "HISS": 3.95, "HSE06, relaxed": 3.03}, "calculated_static_permittivity_in_the_correction": 12.8, "charges": [{"charge": "+1", "starting_structures": "23", "it_is": "a chloride ion", "its_anions": [{"atom": "Cl", "its_metals_(and_how_many_O_each_has)": "Ga at 2.45 Å (4 O), In at 2.60 Å (5 O), Ga at 2.63 Å (5 O)", "Bader_charge_e": -0.67}], "from_the_chosen_site_Å": 0.6, "film's_change": {"furthest_move": "Ga by 0.42 Å"}, "atoms_within_3.5_Å_xyz": "Cl 0.00 0.00 0.00; Ga -0.07 2.45 -0.18; In 1.62 -1.33 -1.53; Ga -1.09 -1.11 2.12; Ga 1.89 0.75 1.88; O 1.42 2.28 1.04; O -0.14 -2.51 -1.44; O -1.96 2.10 -0.46; O -1.76 0.72 2.27; O 0.81 -0.50 2.82; O -2.33 -1.85 0.86; O 0.65 -0.34 -3.12; O 3.06 0.06 -0.98; O 0.58 2.64 -1.90; Ga 0.00 -3.33 0.14; O -0.12 -2.77 1.89; Ga -2.90 1.58 1.07; O 1.89 -2.93 0.18", "its_own_atoms'_wavenumbers_cm⁻¹": [272, 221, 157], "formation_energy_eV": {"r²SCAN": 1.04, "HSE06": 1.33, "DD-PBE0": 1.73, "HISS": 1.74, "HSE06, relaxed": 1.37}, "of_which_the_images'_correction_in_r²SCAN_eV": 0.1, "to_add_for_a_free_energy_eV": {"against": "1 bar of Cl₂ and 0.2 bar of O₂", "100 °C": -0.04, "250 °C": -0.06}}, {"charge": "−1", "starting_structures": "48, of which 34 shared their charge with a band, or had no bond to hold it", "it_is": "a chloride ion, with two electrons trapped near it", "its_anions": [{"atom": "Cl", "its_metals_(and_how_many_O_each_has)": "Ga at 2.37 Å (3 O), In at 2.70 Å (5 O)", "Bader_charge_e": -0.68}], "trapped_electrons": {"of_the_highest_filled_level": "Ga with 3 O has 25% (and gains 0.78 e), In with 4 O has 15% (and gains 0.47 e)", "closest_of_those_metals": "Ga–In at 2.64 Å, against 3.74 in the perfect film"}, "from_the_chosen_site_Å": 0.55, "film's_change": {"furthest_move": "O by 3.19 Å", "move_over_0.5_Å": "3 O, 1 In and 1 Ga", "bonds_broken": "1 In–O and 2 Ga–O", "bonds_made": "1 In–O and 3 Ga–O"}, "atoms_within_3.5_Å_xyz": "Cl 0.00 0.00 0.00; Ga -0.49 2.24 -0.60; In 1.54 -1.68 -1.45; Ga 1.89 0.35 2.01; Ga -1.30 -1.58 2.04; O -1.99 0.19 2.17; O -2.27 1.79 -0.62; O -0.30 -2.68 -1.31; O 0.78 -0.95 2.86; O 0.52 2.33 -2.07; O 3.01 -0.32 -0.94; O 0.62 -0.72 -3.10; Ga -3.07 1.15 0.99", "its_own_atoms'_wavenumbers_cm⁻¹": [244, 203, 149], "trapped_electrons'_Kohn–Sham_level_from_the_conduction_edge_eV": {"r²SCAN": -1.1, "HSE06": -1.8, "DD-PBE0": -2.75, "HISS": -2.49, "HSE06, relaxed": -1.83}, "formation_energy_eV": {"r²SCAN": 3.09, "HSE06": 2.84, "DD-PBE0": 2.36, "HISS": 2.42, "HSE06, relaxed": 2.79}, "of_which_the_images'_correction_in_r²SCAN_eV": 0.09, "to_add_for_a_free_energy_eV": {"against": "1 bar of Cl₂ and 0.2 bar of O₂", "100 °C": -0.05}}], "between_the_charges'_forms_in_r²SCAN_Å": {"+1 and −1": 0.4}, "levels_from_the_conduction_edge_eV": {"(+1/−1)": {"r²SCAN": 1.03, "HSE06": 0.76, "DD-PBE0": 0.31, "HISS": 0.34, "HSE06, relaxed": 0.71}}, "stablest_of_these_charges_at_the_conduction_edge,_before_any_hop": {"r²SCAN": "+1", "HSE06": "+1", "DD-PBE0": "+1", "HISS": "+1", "HSE06, relaxed": "+1"}, "those_methods_agree_on_it": true, "formation_energy_of_this_site's_bare_vacancy,_before_any_settling_elsewhere,_by_charge_eV": {"+2": {"r²SCAN": 2.43, "HSE06": 2.55, "DD-PBE0": 3.43, "HISS": 3.47, "HSE06, relaxed": 2.62}, "0": {"r²SCAN": 4.02, "HSE06": 3.74, "DD-PBE0": 3.78, "HISS": 4.0, "HSE06, relaxed": 3.74}}, "energy_of_filling_it_from_½Cl₂,_with_electrons_at_the_conduction_edge_eV": {"from charge 0 to +1": {"r²SCAN": -2.98, "HSE06": -2.42, "DD-PBE0": -2.05, "HISS": -2.26, "HSE06, relaxed": -2.37}, "from charge +2 to +1": {"r²SCAN": -1.4, "HSE06": -1.23, "DD-PBE0": -1.7, "HISS": -1.73, "HSE06, relaxed": -1.25}}, "if_it_parts_into_that_vacancy_and_a_distant_ion": {"added_ions_compared_in_this_cell": 1, "formation_energy_of_the_lowest_at_−1_eV": {"r²SCAN": -0.88, "HSE06": -0.68, "DD-PBE0": -1.16, "HISS": -1.11, "HSE06, relaxed": -0.71}, "its_sum_with_the_neutral_vacancy's_eV": {"r²SCAN": 3.14, "HSE06": 3.06, "DD-PBE0": 2.62, "HISS": 2.9, "HSE06, relaxed": 3.03}, "that_sum_over_the_searched_form_at_−1_eV": {"r²SCAN": 0.05, "HSE06": 0.22, "DD-PBE0": 0.26, "HISS": 0.47, "HSE06, relaxed": 0.24}, "level_(+1/−1)_with_that_sum,_from_the_conduction_edge_eV": {"r²SCAN": 1.05, "HSE06": 0.87, "DD-PBE0": 0.44, "HISS": 0.58, "HSE06, relaxed": 0.83}}, "notes": ["At charge −1, the film doesn't go back once the defect is undone, but in r²SCAN stays 0.71 eV over where it began.", "In r²SCAN, HSE06, DD-PBE0, HISS and relaxed HSE06 it's a shallow donor here, unless the ion can leave its site behind, and this form at −1 is at most metastable."], "note_on_the_runs": "A run of rough relaxations has up to four, with the time of all and the steps of the longest.", "run_times": ["rough r²SCAN relaxations of a search, in our DFT code, 29 runs (180 atoms): 186 to 3,086 s each on 4 vCPUs (AMD EPYC, Intel Xeon).", "relaxations with a learned potential, and not DFT (180 atoms): 8 s on one shared H100.", "r²SCAN relaxation and single point, in our DFT code, 4 runs (180 atoms): 154 to 497 s each on 8 vCPUs (AMD EPYC, Intel Xeon).", "single points in HSE06, DD-PBE0, HISS, with the search for lower states, in our DFT code, 2 runs (180 atoms): 39 to 54 s each on one H100.", "HSE06 relaxation and single point, in our DFT code, 2 runs (180 atoms): 23 to 31 s each on one H100.", "r²SCAN force constants by finite differences, in our DFT code, 3 runs (180 atoms): 241 to 309 s each on 8 vCPUs (AMD EPYC).", "the molecule Cl₂ in each method, with its modes, in our DFT code (2 atoms): 572 s on 8 vCPUs (Intel Xeon).", "the molecule O₂ in each method, in our DFT code (2 atoms): 44 s on one H200.", "rough r²SCAN relaxations of a search, in our DFT code (180 atoms): 57 s on 8 vCPUs (AMD EPYC).", "single points in HSE06, DD-PBE0, HISS, with the search for lower states, in our DFT code (180 atoms): 37 s on one H200.", "HSE06 relaxation and single point, in our DFT code (180 atoms): 19 s on one H200.", "single points in r²SCAN, HSE06, DD-PBE0, HISS, with the search for lower states, in our DFT code (180 atoms): 122 s on one H200.", "single points in HSE06, with the search for lower states, in our DFT code (180 atoms): 35 s on one H200."]}